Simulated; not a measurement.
{"material": "amorphous LaAlO₃", "defect": "P in place of Al", "method": "These results are calculated by density functional theory, in the hybrid HSE06 unless a key names another functional. The film is modelled by 6 periodic cells, with no surface, which were chosen from 8 for a low energy and a wide gap. First the learned potential PET-MAD-S 1.6 quenched them from the melt at about 60 K/ps, with springs to keep hot anions from pairing. r²SCAN then aged each by keeping whichever of over 100 local disturbances lowered it, and r²SCAN+rVV10 relaxed it to zero stress. Plain r²SCAN then relaxed its atoms once more. Each site is a random Al atom of a cell. The film only relaxes about the defect, and isn't melted or annealed with it, so an impurity that was there during growth may be bonded otherwise. Our plane-wave PAW DFT code relaxed each charge at fixed volume and spin, first in r²SCAN (500 eV) from distorted starts and from the neighbouring charges' structures, and then in HSE06 (450 eV) from the best of those, at the k-point (¼, ¼, ¼), with Γ too for the band edges. Spin–orbit coupling and zero-point motion are left out. Charged cells have Kumagai and Oba's correction, and vertical levels that of Gake et al., both in our own code, with the film's dielectric constants from perturbation theory in r²SCAN, at Γ in one to three of its cells.", "known_error": "In our tests, mostly on vacancies, H and main-group guests in oxides and nitrides, a site's thermodynamic level in HSE06 moved by 0.05 eV in VASP at the same structures (root mean square), by 0.2 in a cell four times as large, and by 0.2 with 60% more starts, which moved a mean of six sites by 0.1. Most hardly moved, and a few by 1 eV or more. Those starts moved HSE06's vertical levels by 0.4 eV, and formation energies in both HSE06 and r²SCAN by 0.2, apart from two sites in Si₃N₄. Where we compared them, HSE06's gaps of such cells lay from about 1.5 eV under measured ones (SiO₂ and AlN) to about 1 over (Nb₂O₅), so whether a level near an edge is in a real film's gap isn't settled.", "check_against_measurements": "In HSE06, eleven vertical levels in amorphous oxides were 0.9 eV from measured absorption, photoemission and detrapping energies (root mean square), which misses our bar of 0.6, though an absorption also has the attraction that these leave out. The error in a change was 1.2 eV, against 2.1 for predicting none. HSE06's thermodynamic levels in two silicate glasses failed against redox potentials in melts: under 80% of pairs were in order, and changes were worse than predicting none. A melt compensates each charge and these cells don't, and the errors follow the defect's charge, by about 1 eV for each unit.", "definitions": "A level is the Fermi level at which two relaxed charges are equal in energy, whatever barrier lies between them. A vertical level keeps the atoms of its first charge, and has no attraction between electron and hole. Each method's edges are its own highest filled and lowest empty levels of the same cell with nothing added. They can be tail states, and they and the film's own traps can lie on the miscoordinated atoms that a fast quench leaves. U is the level at which a charge gains an electron less that at which it loses one. It is given only at sites where every carrier is on or beside the defect, and the spin on the P changes in both steps with no bond between anions made or broken, so its mean needn't be the difference of the mean levels. A carrier counts as spread if under about half of it lies in a sphere of 15 atoms' volume. So small a cell can't hold a shallow, hydrogen-like state. A state with no unpaired electron is spin-restricted. Each method has its own state of each charge, which is the lowest that it found, except that one with a spread carrier has to be 0.7 eV lower to count, and one with a carrier trapped elsewhere 0.5 eV. Charges that weren't tried can be lower, as the film itself can trap further carriers. A bond is any contact within 0.45 Å of the covalent radii's sum that no third atom bridges at over 80°. Formation energies have the Fermi level at the method's own valence edge, and exchange atoms with black P and fcc Al. They leave out what the glass itself gained, where undoing the defect shows a gain. If the P held all the change, its formal valence would be the charge plus 3. An atom's spin or share is that in its Voronoi cell.", "charges_tried": ["+2", "+1", "0", "−1"], "site": "6 of 6", "place_angstrom": [1.02, 6.56, 10.64], "bonds_of_the_Al_that_was_there_in_r2scan": "O at 1.72, O at 1.75, O at 1.79, O at 1.84 Å", "the_host_cells_atoms_by_number_of_bonds_in_r2scan": {"Al": {"4": 16, "5": 5}, "La": {"6": 9, "7": 7, "8": 5}, "O": {"3": 21, "4": 41, "5": 1}}, "structure_before_relaxing_made_from_the_r2scan_host": {"lattice_angstrom": [[11.279, -0.109, -0.594], [-0.114, 11.239, 0.121], [-0.589, 0.108, 11.997]], "positions_angstrom": {"Al1": [9.94, 8.57, 10.46], "Al2": [1.31, 3.86, 5.98], "Al3": [10.45, 3.43, 3.3], "Al4": [5.85, 9.24, 1.19], "Al5": [0.14, 8.69, 5.21], "Al6": [9.59, 3.07, 6.33], "Al7": [3.1, 6.09, 8.29], "Al8": [7.46, 5.96, 12.18], "Al9": [9.51, 1.26, 1.74], "Al10": [6.97, 2.63, 9.95], "Al11": [7.73, 1.95, 4.01], "Al12": [4.09, 8.03, -1.28], "Al13": [3.2, 5.83, 5.51], "Al14": [5.57, 4.39, 4.13], "Al15": [6.9, 6.48, 2.33], "Al16": [8.65, 10.23, 0.07], "Al17": [3.39, 0.26, 1.31], "Al18": [0.38, 6.06, 7.49], "Al19": [2.9, 1.43, 7.67], "Al20": [5.07, 5.32, 10.15], "La21": [3.29, 6.24, 1.86], "La22": [3.0, 9.24, 7.44], "La23": [2.47, 3.36, 10.62], "La24": [6.49, 8.39, 9.4], "La25": [5.67, 3.47, 7.23], "La26": [9.36, 8.52, 7.25], "La27": [5.06, 0.09, 10.19], "La28": [9.08, 5.77, 5.07], "La29": [-0.38, 6.76, 2.0], "La30": [3.41, 9.26, 3.7], "La31": [6.19, -0.03, 6.46], "La32": [8.96, 0.56, 8.91], "La33": [5.91, 2.95, 1.12], "La34": [8.55, 9.72, 3.63], "La35": [10.47, 3.39, 11.4], "La36": [0.28, 0.66, 5.88], "La37": [0.44, 10.24, 2.09], "La38": [1.14, 11.13, 10.22], "La39": [2.35, 2.95, 2.93], "La40": [5.87, 7.34, 5.69], "La41": [8.49, 5.42, 9.06], "O42": [10.05, 6.24, 7.57], "O43": [7.8, 10.11, 7.71], "O44": [4.28, 4.52, 11.52], "O45": [10.02, 9.05, 0.05], "O46": [1.57, 4.68, 1.62], "O47": [5.45, 8.87, -0.49], "O48": [0.56, 2.77, 4.67], "O49": [4.42, 1.54, 6.82], "O50": [6.34, 4.17, 9.41], "O51": [10.55, 2.68, 1.72], "O52": [10.29, 0.15, 2.89], "O53": [5.69, 7.78, 2.22], "O54": [6.78, 5.72, 3.92], "O55": [6.08, 1.93, 11.24], "O56": [4.24, 6.98, 9.54], "O57": [7.68, 0.33, 4.65], "O58": [6.68, 1.51, 8.58], "O59": [2.32, 4.55, 4.65], "O60": [10.34, 9.75, 5.46], "O61": [2.46, 0.36, 2.83], "O62": [4.8, 9.48, 5.58], "O63": [2.11, 10.65, 0.44], "O64": [2.74, 9.44, 9.84], "O65": [7.03, 6.85, 7.61], "O66": [8.15, 7.94, 5.11], "O67": [3.2, 1.43, 9.42], "O68": [1.76, 11.21, 7.68], "O69": [3.74, 1.91, 0.81], "O70": [6.9, 5.05, 1.28], "O71": [7.93, 1.84, 2.27], "O72": [5.0, 10.03, 8.38], "O73": [-0.17, 7.5, 11.46], "O74": [1.76, 8.05, 2.31], "O75": [3.71, 7.02, 6.89], "O76": [9.73, 0.44, 0.22], "O77": [6.35, 2.88, 4.53], "O78": [10.95, 4.28, 6.1], "O79": [9.6, 5.23, -0.3], "O80": [10.29, 5.15, 3.21], "O81": [9.19, 2.9, 4.52], "O82": [7.48, 9.91, 1.35], "O83": [4.47, 4.18, 2.79], "O84": [6.51, 6.32, 10.75], "O85": [10.36, 9.87, 9.31], "O86": [1.48, 6.78, 8.87], "O87": [7.29, 10.44, 10.52], "O88": [0.49, 1.96, 10.84], "O89": [10.61, 8.47, 3.05], "O90": [1.66, 9.57, 5.23], "O91": [8.7, 2.83, 9.94], "O92": [10.01, 1.5, 6.92], "O93": [2.48, 7.03, 11.57], "O94": [4.65, 10.42, 1.75], "O95": [8.7, 7.77, 9.56], "O96": [3.88, 4.6, 8.82], "O97": [0.07, 7.25, 6.17], "O98": [4.83, 4.97, 5.63], "O99": [0.63, 4.86, 10.64], "O100": [8.22, 4.0, 6.88], "O101": [8.39, 7.03, 1.53], "O102": [3.68, 6.97, 4.21], "O103": [1.99, 5.31, 6.94], "O104": [1.78, 2.51, 6.96], "P105": [1.02, 6.56, 10.64]}}, "gap_in_hse06_ev": 5.2, "gap_in_r2scan_ev": 4.15, "levels": [{"charges": "+2/+1", "above_valence_edge_in_hse06_ev": 4.9, "below_conduction_edge_in_hse06_ev": 0.3, "above_valence_edge_in_r2scan_ev": 3.93}, {"charges": "+1/0", "above_valence_edge_in_hse06_ev": 2.12, "below_conduction_edge_in_hse06_ev": 3.09, "above_valence_edge_in_r2scan_ev": 1.53}, {"charges": "0/−1", "above_valence_edge_in_hse06_ev": 4.95, "below_conduction_edge_in_hse06_ev": 0.25, "above_valence_edge_in_r2scan_ev": 4.02}, {"charges": "+2/0", "above_valence_edge_in_hse06_ev": 3.51, "below_conduction_edge_in_hse06_ev": 1.69, "above_valence_edge_in_r2scan_ev": 2.73}], "vertical_levels": [{"from_charge": "+1", "to_charge": "+2", "above_valence_edge_in_hse06_ev": 1.24, "below_conduction_edge_in_hse06_ev": 3.96}, {"from_charge": "+1", "to_charge": "0", "above_valence_edge_in_hse06_ev": 5.16, "below_conduction_edge_in_hse06_ev": 0.04}, {"from_charge": "0", "to_charge": "+1", "above_valence_edge_in_hse06_ev": 0.42, "below_conduction_edge_in_hse06_ev": 4.78}, {"from_charge": "−1", "to_charge": "0", "above_valence_edge_in_hse06_ev": 1.92, "below_conduction_edge_in_hse06_ev": 3.28}], "u_by_charge_in_hse06_ev": {"+1": -2.78, "0": 2.83}, "states_in_hse06": [{"charge": "+2", "unpaired_electrons": 0, "lowest_of_the_charges_tried_at_fermi_levels": "below 3.51 eV", "formation_energy_in_r2scan_ev": -1.83, "correction_included_in_hse06_ev": 0.48, "bonds_of_the_added_P": "O at 1.51, O at 1.51, O at 1.56, O at 1.58 Å", "unpaired_electrons_tried_in_either_method": [0], "starts": {"HSE06": 1, "r²SCAN": 9}, "largest_force_ev_per_angstrom": 0.02, "relaxed_positions_of_atoms_that_moved_over_0.15_angstrom": {"Al18": [0.3, 6.0, 7.36], "La23": [2.57, 3.32, 10.73], "La29": [-0.43, 6.8, 2.16], "O45": [10.11, 8.95, 0.0], "O46": [1.69, 4.48, 1.57], "O53": [5.62, 7.63, 2.07], "O70": [7.04, 4.97, 1.24], "O73": [0.01, 7.57, 10.95], "O74": [1.74, 7.91, 2.25], "O76": [9.78, 0.29, 0.34], "O79": [9.72, 5.36, -0.33], "O88": [0.56, 2.13, 10.9], "O93": [2.34, 7.04, 11.39], "O99": [0.75, 5.17, 10.73], "P105": [1.11, 6.63, 10.53]}}, {"charge": "+1", "unpaired_electrons": 1, "carriers": "on or beside the defect", "formation_energy_in_r2scan_ev": 2.11, "correction_included_in_hse06_ev": 0.15, "bonds_of_the_added_P": "O at 1.55, O at 1.60, O at 1.62, O at 1.95 Å", "atoms_with_most_spin": [{"atom": "P105", "spin": 0.48}, {"atom": "O86", "spin": 0.19, "from_the_added_atom_angstrom": 1.9, "bonds": "Al at 1.82, Al at 1.90, P at 1.95 Å"}, {"atom": "O73", "spin": 0.16, "from_the_added_atom_angstrom": 1.6, "bonds": "P at 1.62, Al at 1.79, La at 2.65 Å"}], "other_minima": [{"uncorrected_energy_over_this_in_hse06_ev": 0.22, "unpaired_electrons": 1}], "unpaired_electrons_tried_in_either_method": [1], "starts": {"HSE06": 2, "r²SCAN": 17}, "largest_force_ev_per_angstrom": 0.011, "relaxed_positions_of_atoms_that_moved_over_0.15_angstrom": {"La29": [-0.48, 6.85, 2.11], "O46": [1.74, 4.44, 1.45], "O53": [5.6, 7.64, 2.07], "O73": [-0.15, 7.49, 11.67], "O88": [0.53, 2.16, 10.85], "O93": [2.23, 7.07, 11.33], "O99": [0.55, 5.28, 10.66], "P105": [0.83, 6.8, 10.59]}}, {"charge": "0", "unpaired_electrons": 0, "carriers": "on or beside the defect", "lowest_of_the_charges_tried_at_fermi_levels": "above 3.51 eV and below 4.95 eV", "formation_energy_in_r2scan_ev": 3.64, "bonds_of_the_added_P": "O at 1.56, O at 1.57, O at 1.63, La at 3.16 Å", "other_minima": [{"uncorrected_energy_over_this_in_hse06_ev": 0.44, "unpaired_electrons": 0}], "unpaired_electrons_tried_in_either_method": [0, 2], "starts": {"HSE06": 2, "r²SCAN": 22}, "largest_force_ev_per_angstrom": 0.026, "relaxed_positions_of_atoms_that_moved_over_0.15_angstrom": {"Al4": [5.81, 9.07, 1.18], "Al15": [6.9, 6.34, 2.26], "Al17": [3.42, 0.11, 1.29], "Al18": [0.48, 6.25, 7.37], "La21": [3.18, 6.07, 2.09], "La22": [2.88, 9.16, 7.54], "La23": [2.49, 3.43, 10.8], "La29": [-0.51, 6.88, 2.15], "La39": [2.58, 2.73, 3.01], "O46": [1.94, 4.02, 1.37], "O51": [10.35, 2.71, 1.65], "O53": [5.61, 7.54, 2.08], "O64": [2.71, 9.56, 9.93], "O69": [3.93, 1.7, 0.78], "O70": [7.09, 4.91, 1.22], "O71": [7.84, 1.68, 2.33], "O73": [0.13, 7.81, 11.0], "O74": [1.69, 8.02, 2.45], "O75": [3.85, 6.96, 6.87], "O76": [9.72, 0.28, 0.35], "O79": [9.7, 5.37, -0.39], "O82": [7.44, 9.76, 1.37], "O85": [10.3, 10.02, 9.31], "O86": [1.63, 7.19, 8.38], "O88": [0.49, 2.15, 10.84], "O89": [10.55, 8.62, 3.03], "O93": [2.38, 7.09, 11.72], "O94": [4.59, 10.2, 1.79], "O97": [0.01, 7.19, 5.93], "O99": [0.76, 5.33, 10.75], "O104": [1.82, 2.49, 6.8], "P105": [0.83, 6.59, 11.68]}}, {"charge": "−1", "unpaired_electrons": 1, "carriers": "on or beside the defect", "lowest_of_the_charges_tried_at_fermi_levels": "above 4.95 eV", "formation_energy_in_r2scan_ev": 7.65, "correction_included_in_hse06_ev": 0.02, "bonds_of_the_added_P": "O at 1.57, O at 1.58, La at 3.10 Å", "atoms_with_most_spin": [{"atom": "P105", "spin": 0.56}, {"atom": "O99", "spin": 0.12, "from_the_added_atom_angstrom": 1.6, "bonds": "P at 1.58, La at 2.53, La at 2.77, La at 2.86 Å"}, {"atom": "O73", "spin": 0.1, "from_the_added_atom_angstrom": 1.6, "bonds": "P at 1.57, Al at 1.76, La at 3.16 Å"}], "unpaired_electrons_tried_in_either_method": [1], "starts": {"HSE06": 1, "r²SCAN": 30}, "largest_force_ev_per_angstrom": 0.025, "relaxed_positions_of_atoms_that_moved_over_0.15_angstrom": {"Al2": [1.21, 3.91, 6.36], "Al3": [10.52, 3.32, 3.48], "Al6": [9.46, 2.95, 6.29], "Al7": [3.02, 6.3, 8.3], "Al12": [4.23, 8.26, -1.09], "Al13": [3.43, 5.84, 5.35], "Al14": [5.72, 4.37, 4.1], "Al17": [3.36, 0.24, 1.47], "Al18": [0.44, 6.5, 7.66], "La21": [3.21, 6.1, 1.74], "La23": [2.14, 3.62, 9.84], "La28": [9.16, 5.73, 5.19], "La29": [-0.43, 6.61, 2.2], "La33": [5.71, 3.04, 0.94], "La34": [8.45, 9.62, 3.57], "La35": [10.39, 3.22, 11.59], "La37": [0.44, 10.15, 2.23], "La38": [1.19, 11.23, 10.33], "La39": [2.45, 2.87, 3.14], "O44": [4.0, 4.48, 11.26], "O46": [1.46, 4.4, 1.82], "O47": [5.77, 9.07, -0.56], "O48": [0.67, 2.68, 4.83], "O51": [10.5, 2.6, 1.88], "O52": [10.17, 0.04, 2.87], "O53": [6.09, 8.08, 2.51], "O56": [4.09, 7.11, 9.66], "O57": [7.54, 0.22, 4.57], "O59": [2.27, 4.6, 5.14], "O61": [2.46, 0.21, 3.0], "O63": [1.99, 10.82, 0.56], "O64": [2.92, 9.74, 10.08], "O69": [3.74, 1.91, 1.23], "O70": [6.66, 5.23, 1.21], "O73": [-0.01, 7.63, 11.35], "O74": [1.56, 7.94, 2.41], "O75": [3.6, 6.93, 6.73], "O76": [9.75, 0.61, 0.19], "O78": [10.76, 4.1, 6.0], "O79": [9.5, 5.11, -0.26], "O80": [10.28, 5.03, 3.31], "O81": [9.16, 2.67, 4.51], "O82": [7.57, 10.06, 1.31], "O86": [1.63, 7.57, 8.41], "O87": [7.41, 10.51, 10.46], "O88": [0.53, 2.19, 10.69], "O93": [3.22, 7.78, 12.44], "O96": [4.04, 4.84, 8.6], "O97": [0.03, 7.13, 6.06], "O98": [5.01, 5.01, 5.58], "O99": [-0.04, 5.13, 10.63], "O102": [3.82, 6.86, 4.0], "O103": [1.59, 5.17, 7.78], "O104": [1.76, 2.61, 7.4], "P105": [0.84, 6.32, 11.2]}}]}